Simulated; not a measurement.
{"formula": "Ba3SnSb2O9", "space_group": "P-3m1", "property": "lattice thermal conductivity", "of": {"temperature_K": 300}, "method": {"name": "harmonic phonons by finite displacements in r²SCAN", "program": "Our DFT code for the forces and phonopy 4.13 for the interpolation, with our own scripts for the force constants and sums", "known_error": "In our tests of r²SCAN, 11 of 136 crystals with a measured structure had an imaginary mode, and in 7 crystals whose lowest mode was at 20i to 73i cm⁻¹, VASP's lay within 9 cm⁻¹ of it."}, "notes": ["The electrons are smeared by 0.15 eV, which weakens any anomaly that comes from the Fermi surface.", "In a metal an imaginary mode can depend on the functional: in our test on a compound without moments, one of about 70i cm⁻¹ in r²SCAN was a real 75 in PBEsol.", "The k-points can move a metal's low modes far: in our tests a denser mesh raised one by half in one metal, and made a large imaginary one real in another.", "The values leave out spin–orbit coupling."], "caution": "Some of these results are doubtful; see the notes after them.", "values": {"conductivity_W_per_m_K": null}, "structure": {"cell": {"a": 5.944, "c": 7.283}, "sites": [["Ba", "1a", 0, 0, 0], ["Ba", "2d", "1/3", "2/3", 0.3334], ["Sn", "1b", 0, 0, 0.5], ["Sb", "2d", "1/3", "2/3", 0.8305], ["O", "3e", 0.5, 0, 0], ["O", "6i", 0.1669, 0.8331, 0.6649]], "relaxed_in": "r²SCAN", "starting_structure": "a calculated one from the Alexandria database"}, "ground_state": {"method": "r²SCAN", "program": "our DFT code", "energy_above_hull_meV_per_atom": 72, "magnetic_order": "none"}, "notes_on_the_results": {"notes": ["No conductivity was calculated, since the Boltzmann equation needs every phonon to be real.", "The imaginary modes weren't calculated again with more k-points, although too few can make one where the bands are steep.", "There are imaginary modes at 4 of the 4 wavevectors that were calculated. The lowest calculated mode is 510i cm⁻¹ at Γ. It has 99% of its kinetic energy on O. O moves furthest. So the crystal, as calculated, would distort at 0 K.", "The remaining notes are on the crystal's structure and ground state.", "By the formula's charges, its Sb has a partly filled s shell, so in the real crystal those ions may split into two valences and open a gap. In our tests BaBiO₃, SrBiO₃ and BiO₂ were metals with one Bi site, but had gaps in lower forms with two."]}, "run_times": {"this_property": ["Our DFT code, r²SCAN single point (15 atoms, 288 k-points): 21 s on 4 vCPUs (AMD EPYC).", "Our DFT code, r²SCAN single point, 52 runs: from 19 s (15 atoms, 288 k-points) to 78 s (30 atoms, 144 k-points) on 16 vCPUs, summing to 38 min.", "phonopy, phonon spectrum and thermal properties from given force constants (15 atoms): 2 s on 4 vCPUs (AMD EPYC).", "phonopy, phonon density of states from given force constants (15 atoms): 2 s on 4 vCPUs (AMD EPYC).", "Together these used 10 vCPU-hours."]}}